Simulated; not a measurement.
{"formula": "Zr2Fe3Cu", "space_group": "P6_3/mmc", "property": "Bader charges", "method": {"name": "r²SCAN, with Bader's analysis of the density", "program": "our DFT code", "known_error": "In our tests on over 100 crystals, our DFT code's and VASP's mean charges of an element differed by 0.01 e in the median, and by about 0.3 e at most, in perchlorates, where our DFT code's match a calculation with all the electrons."}, "notes": ["A Bader charge is not an oxidation state: in a salt it's usually smaller, and in an alloy it also counts how the atoms share the space.", "Our own script averages the atoms' charges, and gives any maximum of the density on a bond between two like atoms of a non-metal or metalloid to those atoms.", "Electrons between the atoms, as in an electride, count as an atom's unless the density has a maximum there.", "The remaining notes are on the crystal's structure and ground state.", "r²SCAN puts the magnetic metals Cr, Fe and Co too low in energy beside many of their compounds, so one that has been made can seem unstable, most of all where that element is among its competing phases.", "r²SCAN can give a metal moments that are too large, or that the real one lacks, and can choose the wrong order."], "structure": {"cell": {"a": 4.972, "c": 8.275}, "sites": [["Zr", "4f", "1/3", "2/3", 0.0637], ["Fe", "6h", 0.8308, 0.6616, 0.25], ["Cu", "2a", 0, 0, 0]], "relaxed_in": "r²SCAN", "starting_structure": "a calculated one from the Alexandria database"}, "values": {"mean_charges_e": {"Zr": 1.28, "Fe": -0.58, "Cu": -0.84}, "mean_basin_volumes_Å3": {"Zr": 14.7, "Fe": 14.8, "Cu": 14.9}}, "ground_state": {"method": "r²SCAN", "program": "our DFT code", "energy_above_hull_meV_per_atom": 64, "magnetic_order": "antiferromagnetic"}, "run_times": {"this_property": ["Our DFT code, r²SCAN single point with Bader charges (12 atoms, 600 k-points, spin-polarised): 44 s on 16 vCPUs (AMD EPYC)."]}}